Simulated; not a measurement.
{"formula": "NbNiSn", "space_group": "P6_3/mmc", "property": "plasma frequency and Fermi velocity", "method": {"name": "r²SCAN", "program": "The DFT code and BoltzTraP2 26.3.1", "known_error": "In our tests on 28 metals, its plasma frequencies missed the measured ones by 13% in the median and were mostly too high, most of all in the magnets Fe and FeSn, at 1.7 and 2.6 times the measured."}, "notes": ["BoltzTraP2 interpolated the bands from 1092 irreducible k-points. The sums over the Fermi surface are at 300 K, without spin–orbit coupling. The plasma frequency is Drude's, unscreened. All electrons are taken to have one mean free path λ, which isn't calculated. Correlations that make electrons heavier are left out."], "values": {"plasma_frequency_eV": 2.76, "rms_fermi_velocity_1e5_m_per_s": 2.63, "resistivity_times_mean_free_path_1e-16_ohm_m2": 18.9, "lowest_plasma_frequency_eV": 2.39, "highest_plasma_frequency_eV": 3.38, "resistivity_times_mean_free_path_along_best_axis_1e-16_ohm_m2": 13.0, "resistivity_times_mean_free_path_along_worst_axis_1e-16_ohm_m2": 24.4}, "structure": {"cell": {"a": 4.402, "c": 5.825}, "sites": [["Nb", "2a", 0, 0, 0], ["Ni", "2c", "1/3", "2/3", 0.25], ["Sn", "2d", "1/3", "2/3", 0.75]], "relaxed_in": "r²SCAN", "starting_structure": "a calculated one from the Alexandria database"}, "ground_state": {"method": "r²SCAN", "program": "dft", "energy_above_hull_meV_per_atom": 122, "magnetic_order": "none"}, "notes_on_the_results": {"notes": ["The plasma frequency is 2.39 eV in the ab plane and 3.38 along c, with a root mean square of 2.76. On their own k-mesh, these sums have 0.69 states per eV and atom at the Fermi level.", "The resistivity times λ is 24.4 × 10⁻¹⁶ Ω m² in the ab plane and 13.0 along c, with a harmonic mean of 18.9.", "The remaining notes are on the crystal's structure and ground state.", "Another structure of this formula, one built by analogy with a form of NbCoSn, in space group F-43m, lies 25 meV per atom below the crystal."]}, "run_times": {"this_property": ["r²SCAN single point with band energies, 5 runs (6 atoms, 567 k-points): from 18 s (bands at 80 k-points) to 45 s (bands at 320 k-points) on 4 vCPUs (Intel Xeon), summing to 2.2 min.", "r²SCAN single point with band energies, 2 runs (6 atoms, 567 k-points): 7 s (bands at 432 k-points) and 14 s (bands at 1,092 k-points) on 16 vCPUs (Intel Xeon).", "BoltzTraP2, band interpolation and Boltzmann transport, 4 runs (6 atoms, 7 bands): from 3 s (162 irreducible k-points) to 11 s (1,092 irreducible k-points) on 4 vCPUs (AMD EPYC), summing to 25 s.", "Together these used 16 vCPU-minutes."]}}